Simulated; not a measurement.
{"material": "amorphous SiO₂/largely crystalline HfO₂ with an oxide layer of 75% Pb and 25% V", "family": "dipole layers between amorphous silica and largely crystalline hafnia", "design": {"dopant": "Pb", "codopant": "V", "share": 25}, "added_cations_1e14_per_cm2": {"Pb": 5.44, "V": 1.81}, "method": "Learned potentials made this structure. NEP89 quenched the two films, and PET-MAD relaxed them, and then, with every mass set to 25 u, melted the middle of the stack at 5000 K, held it at 3200 K for 4.5 ps, cooled it to 1400 K in 9 ps and then to 100 K, and relaxed it. r²SCAN at 500 eV (PAW, Γ point, dipole correction) then relaxed it for up to 12 steps, towards 0.12 eV/Å. Atoms tagged 0 stayed where the potentials put them, and those tagged 2 moved as one body. The undoped stacks' and crystalline oxides' values were calculated beforehand in the DFT code, with the same PAW files. A threshold shift is the vacuum step of a blank, which is the same stack with a layer of HfO₂, less this stack's.", "check_against_measurements": "This method missed its check: for six elements, differences between mean shifts were 0.32 V off, where 0.25 was allowed and predicting no change gives 0.44. That supports a large change's direction, and not its size. The other quantities are unchecked. No measured shift was compared for Pb. No measured shift was compared for V.", "limits": "There is no silicon channel, gate metal or fixed charge, and the layer was put at the interface by hand. The potentials have no explicit long-range electrostatics. PET-MAD's energies favour large dipoles more than r²SCAN's do, so it probably exaggerates differences between layers. The slab's free faces can set its gap. The melt's height is fixed by an assumed volume for each oxide, which the added thickness mostly repeats.", "note": "This is one small glass. Its step scatters from glass to glass by 0.6 to 1.2 V, depending on the layer, so only the mean of many is a prediction. A state's shares are as the DFT code divides it among the atoms, and another division would give other shares.", "zero_of_the_shifts": "The blank only adds HfO₂ to HfO₂, which should shift nothing, yet its vacuum step lies 0.26 ± 0.05 V from that of the stack with no layer, for an unknown cause. So the zero of these shifts is unsure by about that much, and those from the blank were mostly more negative than the measured ones.", "threshold_shift_of_all_cells_V": {"mean": -0.784, "standard_error": 0.07, "cells": 127, "mean_from_the_stack_with_no_layer": -0.523}, "r2SCAN": {"vacuum_step_hafnia_less_silica_eV": -2.528, "slab_gap_eV": 0.96, "highest_filled_state_shares": {"Si": 0.04, "O": 0.91, "Hf": 0.0, "Pb": 0.05, "V": 0.0}, "lowest_empty_state_shares": {"Si": 0.03, "O": 0.23, "Hf": 0.0, "Pb": 0.0, "V": 0.74}, "threshold_shift_V": 0.506, "largest_force_left_eV_per_angstrom": 0.146, "dopants": {"Pb": {"effective_coordination_number": 3.99, "oxygen_bond_angstrom": 2.407, "share_of_its_oxygens_on_Si": 0.45, "share_of_its_oxygens_on_Hf": 0.55}, "V": {"effective_coordination_number": 3.83, "oxygen_bond_angstrom": 1.719, "share_of_its_oxygens_on_Si": 0.38, "share_of_its_oxygens_on_Hf": 0.38}}, "Si_O_Si_bridges": 42, "oxygens_on_one_Si": 13, "O_O_bonds": 0}, "structure_from_the_learned_potentials": {"cell_angstrom": [10.5, 10.5, 30.0], "elements": "Si O Si O Si O Si Si O O O Si O Si O O O Si O O O O Si O Si O O O O Si O O O O O O Si Si Si Si Si O O O O O Si O O O O O O O O O Si O O O Si Si O O O Si O Si O O Si Si O O Hf Hf O O Hf O Hf O O O O Hf Hf O Hf O Hf O O Hf O O O O O Hf O Hf O O O O Hf O O O O Hf O O Hf O O Hf Hf O O Hf O Hf Hf O Hf O O O Hf O O O Hf O O O O O O Hf Hf O Pb Pb O O O Pb O O V O Pb O O V O O O Pb Pb", "tags": "0101000011111101111111011001100100101110100001111000001000010100110100101212211221211221122211122111212111112212111122111222121212212212221212221111111111111111111", "positions_angstrom": [[3.743, 9.258, 7.346], [5.103, 4.017, 10.814], [0.996, 9.025, 6.504], [4.142, 1.576, 10.893], [5.669, 6.847, 7.512], [3.729, 0.395, 7.56], [1.188, 6.043, 6.185], [9.689, 3.949, 5.954], [8.923, 9.763, 9.61], [3.069, 7.938, 14.836], [7.222, 5.183, 10.661], [8.713, 0.875, 9.348], [0.489, 8.586, 14.904], [1.279, 3.736, 10.957], [6.398, 7.084, 8.937], [7.066, 3.506, 15.104], [6.372, 2.36, 12.162], [0.35, 3.322, 16.154], [0.237, 4.573, 10.008], [0.765, 2.351, 11.511], [5.945, 4.802, 13.097], [1.719, 8.01, 12.632], [3.985, 4.706, 6.306], [8.134, 3.998, 12.648], [5.013, 1.545, 12.225], [5.349, 4.508, 5.381], [6.988, 3.467, 7.214], [8.682, 1.708, 10.675], [3.952, 2.097, 13.467], [10.188, 5.199, 8.619], [9.614, 4.097, 7.581], [10.137, 9.501, 11.922], [8.946, 6.193, 8.904], [3.477, 3.138, 6.545], [1.672, 4.633, 12.301], [4.702, 2.614, 8.627], [6.535, 4.064, 11.678], [9.539, 8.652, 10.601], [4.118, 3.004, 10.066], [4.295, 1.884, 7.242], [7.377, 4.625, 13.95], [2.595, 9.152, 6.197], [4.532, 5.652, 7.557], [8.241, 4.316, 5.248], [0.747, 9.041, 8.115], [2.622, 3.581, 10.024], [1.875, 4.759, 13.889], [4.924, 10.489, 12.85], [8.314, 7.616, 10.874], [8.18, 1.117, 6.21], [0.695, 7.567, 5.838], [9.844, 1.242, 8.22], [0.072, 10.287, 6.016], [0.232, 5.026, 5.368], [1.981, 9.785, 10.632], [2.716, 5.594, 5.781], [6.854, 4.629, 6.063], [5.634, 1.477, 6.43], [7.288, 1.22, 8.621], [7.702, 6.041, 14.596], [9.772, 1.103, 6.568], [1.272, 9.459, 12.058], [5.046, 8.304, 7.009], [3.22, 8.6, 8.739], [7.18, 4.745, 17.583], [7.661, 6.493, 9.845], [6.85, 6.189, 6.573], [1.678, 8.758, 9.393], [0.929, 5.877, 7.796], [10.278, 2.436, 5.77], [1.6, 7.649, 14.219], [7.044, 1.832, 7.125], [1.892, 0.014, 13.179], [3.012, 3.123, 22.739], [5.285, 3.165, 20.464], [1.764, 6.615, 24.325], [5.867, 4.87, 24.749], [1.492, 5.844, 20.046], [2.919, 10.279, 20.562], [0.617, 4.866, 24.752], [1.764, 3.117, 24.325], [1.17, 0.192, 17.071], [8.262, 3.117, 22.74], [5.739, 8.879, 17.291], [5.027, 5.74, 16.485], [9.676, 8.365, 23.221], [7.014, 3.118, 24.326], [1.522, 1.038, 19.861], [0.272, 1.414, 18.343], [0.619, 8.366, 24.746], [4.426, 8.369, 23.221], [5.541, 10.119, 22.936], [4.071, 4.828, 21.1], [3.208, 6.704, 20.572], [1.948, 8.458, 20.307], [0.619, 1.368, 24.748], [8.261, 6.621, 22.739], [9.403, 1.306, 21.09], [1.113, 6.11, 14.393], [5.586, 8.51, 19.423], [3.06, 4.871, 24.697], [7.853, 6.34, 20.63], [0.29, 6.614, 22.936], [6.861, 4.541, 20.664], [4.364, 8.377, 21.129], [4.091, 9.96, 19.075], [8.417, 10.0, 20.555], [9.701, 8.472, 21.004], [0.292, 3.118, 22.935], [3.01, 10.117, 22.738], [6.792, 1.579, 16.955], [9.676, 4.866, 23.222], [6.871, 10.117, 19.293], [9.103, 6.493, 19.151], [10.348, 9.342, 16.585], [0.456, 7.875, 10.152], [8.311, 1.371, 24.697], [1.763, 10.116, 24.322], [7.191, 10.22, 17.323], [4.126, 1.543, 21.074], [9.803, 2.012, 16.21], [9.677, 1.368, 23.222], [5.868, 1.368, 24.751], [7.012, 6.618, 24.324], [8.442, 3.088, 20.582], [3.061, 8.368, 24.696], [0.306, 7.394, 19.603], [3.06, 1.37, 24.69], [6.515, 6.678, 19.005], [8.308, 4.869, 24.694], [4.426, 4.869, 23.222], [9.436, 4.817, 21.158], [8.312, 8.368, 24.697], [8.26, 10.119, 22.74], [8.091, 3.054, 16.845], [5.54, 3.118, 22.937], [3.011, 6.618, 22.739], [5.869, 8.371, 24.748], [9.129, 2.76, 18.705], [0.288, 10.117, 22.936], [0.516, 7.887, 17.72], [4.428, 1.368, 23.22], [7.014, 10.118, 24.326], [5.54, 6.62, 22.934], [3.282, 8.903, 17.07], [4.954, 6.747, 14.208], [6.812, 1.977, 20.389], [8.45, 9.447, 16.054], [1.233, 3.051, 17.488], [9.459, 1.854, 12.634], [9.327, 10.31, 18.534], [3.441, 4.903, 14.319], [5.611, 5.447, 18.025], [7.13, 8.27, 20.84], [8.706, 6.495, 16.514], [4.879, 3.97, 18.62], [3.683, 0.283, 15.435], [3.479, 0.401, 13.832], [9.685, 4.46, 16.286], [4.145, 6.881, 18.842], [1.23, 3.52, 14.793], [4.555, 3.327, 15.535], [1.774, 3.51, 20.725]]}, "structure_after_r2SCAN": {"cell_angstrom": [10.5, 10.5, 30.0], "elements": "Si O Si O Si O Si Si O O O Si O Si O O O Si O O O O Si O Si O O O O Si O O O O O O Si Si Si Si Si O O O O O Si O O O O O O O O O Si O O O Si Si O O O Si O Si O O Si Si O O Hf Hf O O Hf O Hf O O O O Hf Hf O Hf O Hf O O Hf O O O O O Hf O Hf O O O O Hf O O O O Hf O O Hf O O Hf Hf O O Hf O Hf Hf O Hf O O O Hf O O O Hf O O O O O O Hf Hf O Pb Pb O O O Pb O O V O Pb O O V O O O Pb Pb", "tags": "0101000011111101111111011001100100101110100001111000001000010100110100101212211221211221122211122111212111112212111122111222121212212212221212221111111111111111111", "positions_angstrom": [[3.743, 9.258, 7.346], [5.127, 4.049, 10.82], [0.996, 9.025, 6.504], [4.232, 1.609, 10.914], [5.669, 6.847, 7.512], [3.729, 0.395, 7.56], [1.188, 6.043, 6.185], [9.689, 3.949, 5.954], [8.932, 9.796, 9.634], [3.121, 8.198, 14.908], [7.258, 5.207, 10.644], [8.715, 0.9, 9.35], [0.567, 8.87, 14.942], [1.297, 3.849, 11.022], [6.398, 7.084, 8.937], [7.01, 3.913, 15.173], [6.413, 2.497, 12.263], [0.339, 3.645, 16.22], [0.263, 4.628, 10.023], [0.748, 2.502, 11.643], [5.969, 5.032, 13.056], [1.819, 8.245, 12.672], [3.985, 4.706, 6.306], [8.159, 4.153, 12.711], [5.046, 1.687, 12.276], [5.349, 4.508, 5.381], [6.988, 3.467, 7.214], [8.71, 1.765, 10.664], [3.931, 2.349, 13.417], [10.188, 5.199, 8.619], [9.614, 4.097, 7.581], [10.142, 9.56, 11.934], [8.946, 6.193, 8.904], [3.477, 3.138, 6.545], [1.682, 4.806, 12.337], [4.702, 2.614, 8.627], [6.537, 4.178, 11.705], [9.559, 8.687, 10.617], [4.143, 3.028, 10.07], [4.295, 1.884, 7.242], [7.392, 4.912, 13.926], [2.595, 9.152, 6.197], [4.532, 5.652, 7.557], [8.241, 4.316, 5.248], [0.747, 9.041, 8.115], [2.646, 3.608, 10.117], [1.898, 4.998, 13.917], [4.91, 10.693, 13.029], [8.33, 7.646, 10.874], [8.18, 1.117, 6.21], [0.695, 7.567, 5.838], [9.844, 1.242, 8.22], [0.072, 10.287, 6.016], [0.232, 5.026, 5.368], [1.947, 9.907, 10.574], [2.716, 5.594, 5.781], [6.854, 4.629, 6.063], [5.634, 1.477, 6.43], [7.288, 1.22, 8.621], [7.766, 6.355, 14.489], [9.772, 1.103, 6.568], [1.277, 9.629, 12.028], [5.046, 8.304, 7.009], [3.22, 8.6, 8.739], [7.222, 5.139, 17.674], [7.677, 6.526, 9.837], [6.85, 6.189, 6.573], [1.684, 8.8, 9.39], [0.929, 5.877, 7.796], [10.278, 2.436, 5.77], [1.674, 7.909, 14.261], [7.044, 1.832, 7.125], [1.847, 0.264, 13.109], [2.752, 3.736, 22.859], [5.087, 3.743, 20.608], [1.503, 7.227, 24.446], [5.606, 5.482, 24.869], [1.215, 6.483, 20.162], [2.75, 10.853, 20.672], [0.356, 5.478, 24.872], [1.504, 3.73, 24.445], [1.08, 0.593, 17.317], [8.001, 3.729, 22.86], [5.679, 9.347, 17.424], [5.049, 6.196, 16.584], [9.415, 8.978, 23.341], [6.753, 3.73, 24.446], [1.334, 1.637, 20.057], [0.13, 1.843, 18.503], [0.359, 8.978, 24.866], [4.166, 8.982, 23.341], [5.28, 10.731, 23.056], [3.832, 5.447, 21.182], [2.94, 7.342, 20.671], [1.659, 9.103, 20.445], [0.358, 1.98, 24.868], [8.0, 7.233, 22.859], [9.178, 1.902, 21.228], [1.16, 6.374, 14.409], [5.353, 9.078, 19.513], [2.799, 5.483, 24.818], [7.632, 6.92, 20.736], [0.029, 7.226, 23.056], [6.663, 5.102, 20.777], [4.111, 9.014, 21.255], [3.877, 10.536, 19.141], [8.16, 10.599, 20.687], [9.423, 9.051, 21.152], [0.031, 3.73, 23.055], [2.75, 10.729, 22.858], [6.811, 1.925, 16.939], [9.416, 5.478, 23.342], [6.635, 10.715, 19.417], [8.822, 7.179, 19.225], [10.388, 9.762, 16.536], [0.487, 7.919, 10.189], [8.05, 1.983, 24.817], [1.502, 10.728, 24.443], [7.202, 10.616, 17.483], [3.921, 2.127, 21.203], [9.776, 2.335, 16.295], [9.416, 1.98, 23.342], [5.608, 1.98, 24.871], [6.752, 7.231, 24.444], [8.249, 3.66, 20.668], [2.8, 8.98, 24.816], [0.054, 8.033, 19.7], [2.8, 1.982, 24.811], [6.163, 7.097, 19.151], [8.047, 5.481, 24.814], [4.166, 5.481, 23.342], [9.205, 5.418, 21.254], [8.051, 8.981, 24.818], [8.0, 10.732, 22.86], [8.079, 3.425, 16.876], [5.28, 3.73, 23.057], [2.751, 7.23, 22.859], [5.609, 8.983, 24.868], [8.976, 3.23, 18.797], [0.027, 10.729, 23.056], [0.384, 8.364, 17.79], [4.168, 1.98, 23.34], [6.754, 10.73, 24.447], [5.279, 7.232, 23.054], [3.212, 9.288, 17.189], [4.958, 7.028, 14.24], [6.616, 2.551, 20.531], [8.465, 9.771, 16.221], [1.129, 3.455, 17.62], [9.398, 1.974, 12.645], [9.129, 10.804, 18.75], [3.47, 5.156, 14.334], [5.681, 5.793, 18.068], [6.867, 8.815, 20.917], [8.773, 6.873, 16.393], [4.79, 4.426, 18.711], [3.431, 0.692, 15.448], [3.39, 0.684, 13.838], [9.658, 4.778, 16.25], [3.771, 7.694, 18.952], [1.264, 3.795, 14.883], [4.568, 3.548, 15.496], [1.556, 4.134, 20.796]]}, "run_times": ["melt and quench of 2 cells with the learned potential PET-MAD, 64 runs (163 atoms): 3,244 to 5,828 s each on 4 vCPUs (AMD EPYC, Intel Xeon).", "r²SCAN relaxation, 127 runs (163 atoms): 108 to 819 s each on 16 vCPUs (AMD EPYC, Intel Xeon).", "HSE06 single point, 4 runs (163 atoms): 756 to 891 s each on 16 vCPUs (AMD EPYC)."]}